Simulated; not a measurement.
{"formula": "NiP2", "space_group": "C2/c", "property": "relaxed structure and ground state", "method": {"name": "PBE+D3", "program": "dft", "in_general": "The crystal is relaxed with density functional theory in a plane-wave PAW code, using PBE+D3, with spin. That is PBE, a GGA functional, with the D3(BJ) correction for dispersion forces. DFT starts from a learned potential's guess (PET-MAD or PET-OMat) where that lies near the starting structure, and from the starting structure too where the guess goes far. A few collinear magnetic orders are tried wherever a moment survives, and the relaxation keeps the starting symmetry unless such an order lowers it. All this is at 0 K, for perfectly ordered crystals, without zero-point energy, spin–orbit coupling or a Hubbard U."}, "caution": "Some of these results are doubtful; see the notes after them.", "values": {"volume_Å3_per_atom": 14.14, "density_g_per_cm3": 4.72, "formation_energy_eV_per_atom": -0.439, "band_gap_eV": 0.2, "least_direct_gap_eV": 0.22, "magnetic_order": "none"}, "structure": {"cell": {"a": 6.28, "b": 5.578, "c": 5.587, "beta": 119.92}, "sites": [["Ni", "4c", 0.25, 0.25, 0], ["P", "8f", 0.2019, 0.1139, 0.3363]], "relaxed_in": "PBE+D3", "starting_structure": "a measured one from the Crystallography Open Database", "before_relaxation": {"space_group": "C2/c", "cell": {"a": 6.352, "b": 5.604, "c": 5.621, "beta": 119.62}, "sites": [["Ni", "4c", 0.25, 0.25, 0], ["P", "8f", 0.1995, 0.1153, 0.3361]]}}, "measured": ["Measured at an unlisted temperature: a = 6.352 Å, b = 5.604 Å, c = 5.621 Å and β = 119.62° (Kristallografiya 45, 974, 2000; COD 1526196). The relaxed volume is 2.5% smaller. In the measured cell, the relaxed fractional coordinates put every atom within 0.02 Å of its measured place."], "notes_on_the_results": {"notes": ["Relaxed NiP₂: space group C2/c, 6 atoms in the primitive cell, 14.14 Å³ per atom, 4.72 g/cm³", "Neighbours: Ni has 4 P at 2.18 Å [NiP₄ square]. P has 2 Ni at 2.18 Å and 2 P at 2.22 Å. The shortest Ni–Ni distance is 2.99 Å.", "Formation energy: −0.439 eV per atom, from ferromagnetic fcc Ni (space group Fm-3m) and black P (space group Cmce; measured enthalpies start from red P or else from white P, which lies higher).", "D3's coefficients for Ni aren't steady in this crystal. As its lengths go from 85% to 102%, their change moves D3's energy by 21 meV per atom, by the program s-dftd3. In our tests of HSE06+D3, crystals in which it moved by over 8 meV per atom typically came out 2% larger in volume than in r²SCAN+rVV10, and others 3% smaller. So this cell and its energy may be false.", "Magnetism: no moments survive from a start with parallel spins.", "Band gap (PBE+D3): 0.20 eV, indirect, from a point near k = (0.45, 0.03, −0.47) to a point near k = (0.49, 0, −0.59). At their nearest, the two edges' k-points lie 0.14 Å⁻¹ apart. The least direct gap is 0.22 eV, at a point near k = (0.5, 0, −0.58). Here k is in the reciprocal axes of the conventional cell."], "on_the_method": {"caveats": ["D3's coefficients for Ni aren't steady in this crystal. As its lengths go from 85% to 102%, their change moves D3's energy by 21 meV per atom, by the program s-dftd3. In our tests of HSE06+D3, crystals in which it moved by over 8 meV per atom typically came out 2% larger in volume than in r²SCAN+rVV10, and others 3% smaller. So this cell and its energy may be false.", "D3's coefficients change steeply with this crystal's size, which may have given it a false cell, energy, modulus or magnetic order."]}}, "run_times": {"this_calculation": ["PBE+D3 single point, 3 runs (6 atoms): from 6 s (96 k-points, spin-polarised) to 7 s (480 k-points) on 4 vCPUs (Intel Xeon), summing to 19 s.", "PBE+D3 relaxation (6 atoms, 216 k-points, 7 steps): 9 s on 4 vCPUs (Intel Xeon).", "PBE+D3 single point with band energies, 5 runs (6 atoms, 300 k-points): from 6 s (bands at 71 k-points) to 9 s (bands at 393 k-points) on 4 vCPUs (Intel Xeon), summing to 34 s.", "s-dftd3, D3 dispersion energies at several volumes (6 atoms): 1 s on 4 vCPUs (AMD EPYC).", "Together these used 4.2 vCPU-minutes."]}}